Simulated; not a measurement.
{"formula": "KMoCl6", "space_group": "Cm", "property": "refractive index and optical absorption", "method": {"name": "r²SCAN+U+rVV10 by independent particles, moved to HSE06's gap, without excitons, local fields, phonons or spin–orbit coupling", "program": "dft", "known_error": "We have no test on magnets, and in our tests on 54 other crystals with direct gaps over 1.2 eV, it missed the refractive index measured below the gap by 3% on average."}, "notes": ["In a magnet one shift for all transitions is crude, and those within an ion's own shell, which colour many such crystals, are missing.", "The onsets share the error of HSE06's gap. In our one test on a magnet of a 4d or 5d metal HSE06's gap was about 2 eV wider than the measured one, and in 44 magnetic insulators of 3d metals it missed by 0.7 eV on average.", "The remaining notes are on the crystal's structure and ground state.", "r²SCAN+U+rVV10 can choose the wrong magnetic order, or give one to a crystal that really has none.", "With a U, an order of the d orbitals can distort a crystal far more than it really does."], "caution": "The crystal's structure or ground state is in some doubt; see the notes after the results.", "structure": {"cell": {"a": 10.923, "b": 7.31, "c": 7.65, "beta": 132.63}, "sites": [["K", "2a", 0, 0, 0], ["Mo", "2a", 0.2377, 0, 0.7137], ["Cl", "2a", 0.5211, 0, 0.0271], ["Cl", "2a", 0.9553, 0, 0.4022], ["Cl", "4b", 0.2114, 0.2292, 0.9049], ["Cl", "4b", 0.2658, 0.2283, 0.524]], "relaxed_in": "r²SCAN+U+rVV10 (U = 2.7 eV on Mo)", "starting_structure": "a calculated one, made by putting other elements into a structure from the Materials Project or the Crystallography Open Database and relaxing it with the learned potential PET-OMat"}, "values": {"refractive_index_at_long_wavelengths": 2.16, "electronic_permittivity": 4.68, "refractive_index_at_589_nm": 2.92, "refractive_index_at_589_nm_by_polarisation": {"at 33° from b": 2.65, "at 33° from c": 2.68, "at 38° from a": 3.37}, "birefringence_at_long_wavelengths": 0.206, "birefringence_at_589_nm": 0.716, "abbe_number": null, "onset_of_direct_absorption_at_1_per_μm_eV": 1.72, "onset_above_band_gap_eV": 0.31, "onset_of_direct_absorption_at_10_per_μm_eV": 2.08, "direct_absorption_at_589_nm_per_μm": 11, "efficiency_of_an_ideal_solar_cell_0.5_μm_thick_by_direct_absorption_percent": 21.9}, "ground_state": {"method": "r²SCAN+U+rVV10", "program": "dft", "energy_above_hull_meV_per_atom": 30, "magnetic_order": "antiferromagnetic"}, "notes_on_the_results": {"notes": ["Every transition is moved up by 0.43 eV, which makes the least direct gap 1.41 eV, as in HSE06. That is also its band gap.", "The transition across r²SCAN+U+rVV10's least direct gap is forbidden or nearly so: its Kane energy 2|p|²/m is under 0.01 eV. No transition at that point up to 3.0 eV higher has a mean Kane energy of 1 eV.", "Direct absorption that is under 1 per μm, but can still matter in a thick piece, begins at the least direct gap of 1.41 eV.", "Some polarisation reaches 1 per μm at 1.70 eV, and at 2.02 eV all of them do, a spread of 0.32 eV. The first polarisation lies at 29° from b and the last at 42° from c, 78° apart. In between, the strongest absorption falls back to 0.74 per μm, at 1.79 eV.", "Up to 8 eV, the mean ε₂, smoothed by 0.1 eV, has 5 peaks, of which the lowest in energy and the most prominent are 5.8 at 2.4 eV, 3.7 at 3.1 eV, 4.3 at 5.7 eV and 3.3 at 7.3 eV.", "Light of 589 nm lies above the direct gap, so the index there is the real part of a complex one, which we haven't tested and which can change fast with the wavelength. The mean index doesn't rise from 656 nm to 486, where it is 2.66 and 1.97, so it has no Abbe number.", "Sunlight (AM1.5G) offers 32.4 mA/cm² above the band gap of 1.41 eV, of which a film 500 nm thick on a mirror, with no reflection at its front, absorbs 21.5. With only the radiative loss of a perfect absorber with that gap, a film's efficiency would be 21.9%.", "The remaining notes are on the crystal's structure and ground state.", "The crystal's relaxation began in space group F-43m with 8 atoms in the primitive cell, and didn't keep that symmetry.", "Another structure of this formula, one built by analogy with a form of KMoBr₆, in space group C2/c, lies 15 meV per atom below the crystal.", "The gap in r²SCAN+U+rVV10 may be too narrow, but a U on Mo or W can also open a gap in a crystal that is really a metal."]}, "run_times": {"this_property": ["HSE06 single point with band energies, 2 runs (16 atoms, 18 k-points, bands at 6 k-points, spin-polarised): 85 to 91 s each on 16 vCPUs (Intel Xeon).", "PBEsol+U single point, 2 runs (16 atoms, 8 k-points, spin-polarised): 6 to 7 s each on 4 vCPUs (AMD EPYC).", "PBEsol+U search for the lowest filling of the orbitals (16 atoms, 8 k-points, spin-polarised, light settings): 45 s on 4 vCPUs (AMD EPYC).", "r²SCAN+U+rVV10 single point with independent-particle optics (16 atoms, 96 k-points, 24-point k-mesh for the optics, 155 bands, k·p interpolation between the k-points, spin-polarised): 3.3 min on 16 vCPUs (Intel Xeon).", "r²SCAN+U+rVV10 single point with independent-particle optics (16 atoms, 96 k-points, 1 k-point for the optics, 35 empty bands, spin-polarised): 2.0 min on 16 vCPUs (Intel Xeon).", "Together these used 2.3 vCPU-hours."]}}